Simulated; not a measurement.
{"formula": "Sr2ZnN2", "space_group": "I4/mmm", "property": "point defect", "of": {"defect": "Zn on N's site"}, "method": {"name": "r²SCAN supercell at one k-point, searched from several starting structures in PBEsol, relaxed in VASP, given its energies by single points in our DFT code, corrected for its size, and set against HSE06's band edges", "program": "VASP 6.6.1 for the supercells' structures, with our DFT code for their energies, our DFT code for the band edges and the permittivity, and pydefect 0.10.1 for the correction", "known_error": "This sort of defect wasn't checked systematically, but donors' levels deeper than 0.1 eV were 0.4 eV from measured ones on average, and anion vacancies' 0.6 eV; formation energies were 0.5 eV off for Schottky and Frenkel pairs, nearly all in halides, and a like calculation of neutral oxygen vacancies was 0.8 eV off. All those tests but the oxygen vacancies' had VASP's energies for the supercells, and not our DFT code's. The cells weren't relaxed again in our DFT code, which would usually change the energies only slightly. A capture's relaxation and emission peak are more sensitive to that."}, "notes": ["Charges from +1 to −3 were calculated, in a supercell of 60 atoms whose images lie 10.9 Å apart. There, at one mean-value k-point, away from Γ, VASP relaxed twelve defect structures with PBEsol, and then, with r²SCAN, the best at each charge that the defect held. A relaxation stops, often at its first step in the second functional, once it is predicted to gain under 4 meV more in the first or 8 meV in the second, and that gain is counted. One that runs out of steps may have up to 50 meV left. The size correction (after Kumagai and Oba) uses a static permittivity of 15.4.", "The remaining notes are on the crystal's structure and ground state.", "The gap in r²SCAN is typically 20 to 30% too narrow, by our tests."], "caution": "Some of these results are doubtful; see the notes after them.", "structure": {"cell": {"a": 3.853, "c": 12.773}, "sites": [["Sr", "4e", 0, 0, 0.3415], ["Zn", "2a", 0, 0, 0], ["N", "4e", 0, 0, 0.1425]], "relaxed_in": "r²SCAN", "starting_structure": "a measured one from the Crystallography Open Database"}, "values": {"host_band_gap_eV": 1.67, "stable_charges": [1, 0, -1], "transition_levels": [{"charges": "+1/0", "above_valence_band_eV": 1.3, "below_conduction_band_eV": 0.37}, {"charges": "0/-1", "above_valence_band_eV": 1.57, "below_conduction_band_eV": 0.1}], "formation_energy_with_fermi_level_at_valence_band_top_eV": {"+1": 1.15, "0": 2.45, "-1": 4.02, "-2": 6.26}, "formation_energy_with_fermi_level_in_mid_gap_eV": 1.98, "growth_for_these_energies": {"favours_the_defect": "most", "chemical_potentials_from_elements_at_0_K_eV": {"Zn": -0.24, "N": -1.33}, "in_equilibrium_with": ["solid Sr₂N from the Materials Project", "solid SrZn₅ from the Materials Project"]}, "opposite_growth": {"chemical_potentials_from_elements_at_0_K_eV": {"Zn": -0.54, "N": -1.03}, "in_equilibrium_with": ["N₂ gas at 1000 K and 1 bar", "solid Sr₂N from the Materials Project"], "adds_to_formation_energy_eV": 0.61}, "unpaired_electrons": {"+1": 0, "0": 1, "-1": 2}, "capture_of_a_carrier": {"charge_before": 0, "captures": "hole", "zero_phonon_line_eV": 1.3, "relaxation_energy_eV": 0.36, "mean_phonon_energy_meV": 47, "huang_rhys_factor": null, "classical_barrier_to_nonradiative_capture_eV": null, "emission_peak_if_radiative_eV": 0.94, "emission_width_at_300_K_eV": 0.36}}, "ground_state": {"method": "r²SCAN", "program": "our DFT code", "energy_above_hull_meV_per_atom": 0, "magnetic_order": "none"}, "notes_on_the_results": {"notes": ["Aligned by the mean electrostatic potential, HSE06's valence-band top lies 0.50 eV below r²SCAN's, and its conduction-band bottom 0.04 eV above r²SCAN's, whose gap is 1.13 eV with the supercell's settings. Unless it is said below, a deep level stays put while those edges move, so its depth changes by that edge's shift.", "The formation energies and levels are from single points in our DFT code with r²SCAN, at the same k-point, on the structures that VASP relaxed: the perfect cell's and the defect's at charges of +1, 0, −1, −2 and −3. The elements' energies are our DFT code's too, as the chemical potentials are. The structures, the spins, the orbitals that decide which states count and the relaxation that follows a capture are VASP's. So are r²SCAN's own gap and band edges above.", "At a charge of −1, with two unpaired electrons, it has 1 Zn at 2.22 Å and 5 Sr at 2.90 to 2.93 Å, where N had 1 Zn at 1.82 Å and 5 Sr at 2.54 to 2.73 Å. At a charge of 0, with one unpaired electron and 59% of the atoms' spin on two Zn and three N, it has 1 Zn at 2.24 Å and 5 Sr at 2.90 to 2.94 Å, where N had 1 Zn at 1.82 Å and 5 Sr at 2.54 to 2.73 Å. At a charge of +1, it has 1 Zn at 2.30 Å and 5 Sr at 2.87 to 2.95 Å, where N had 1 Zn at 1.82 Å and 5 Sr at 2.54 to 2.73 Å.", "At a charge of 0 the defect can capture a hole from the valence-band top, which frees 1.30 eV. The atoms then move, by 1.9 amu^½ Å in mass-weighted distance, and give 0.36 eV to phonons, so the emission peaks at 0.94 eV. Of that relaxation, 0.20 eV is the correction for the cell's size, mostly for the ions' polarisation beyond it. The motion and its forces are only those within the cell. By the forces that set off that motion, the phonons' mean energy is 47 meV. That makes the band 0.30 eV wide at half its height in the cold, and 0.36 eV at 300 K. The classical barrier to capture and the Huang–Rhys factor are too sensitive to the small forces that were left on the initial structure to be given. Any error in HSE06's gap passes into these energies. Stiff modes rule the phonons' mean energy, so a Huang–Rhys factor made from it would be a lower bound. In our tests in GaN, this method's emission peaks were 0.15 to 0.9 eV too low.", "With the Fermi level at the valence-band top, the formation energy is 8.71 eV at a charge of −3. By these runs that charge is never stable, and in a larger cell the defect may not keep it.", "N₂ is taken as no richer than at 1000 K and 1 bar, and all else is at 0 K. The supercell's shape and volume were held, and the strain around this Zn reaches its images, so the formation energies may be too high or too low.", "At a charge of −2, where it isn't stable, the last carriers may be the band's own, which only so small a cell holds near the defect. The level (0/−1) lies so near the conduction-band bottom that the charge −1 may not be stable. Each charge's spin was chosen at a k-point that splits degenerate levels, and in PBEsol unless another came close there, so a higher one may be the true one. Only the nearest neighbours are listed, so longer bonds may be left out."]}, "run_times": {"this_property": ["Our DFT code, r²SCAN single point, 7 runs: from 5 s (5 atoms, 100 k-points) to 60 s (60 atoms, 1 k-point, spin-polarised, charged cell) on 4 vCPUs, summing to 4.2 min.", "Our DFT code, HSE06 single point with band energies (5 atoms, 147 k-points, bands at 3 k-points): 39 s on 16 vCPUs (AMD EPYC).", "Our DFT code, r²SCAN single point with band energies (5 atoms, 243 k-points, bands at 4 k-points): 7 s on 4 vCPUs (AMD EPYC).", "Our DFT code, r²SCAN DFPT Γ-point phonons, permittivity and Born charges with their ground state (5 atoms, 243 k-points, further k-points of its own for the field's response): 18 s on 16 vCPUs (AMD EPYC).", "pydefect, finite-size charge corrections, 16 runs: 2 to 3 s each on 4 vCPUs, summing to 37 s.", "Its runs, timed or not, include those on the perfect crystal, and any on an element, but not those behind its hull of competing phases."]}}